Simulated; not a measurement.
{"formula": "Mg3Cd", "space_group": "P6_3/mmc", "property": "relaxed structure and ground state", "method": {"name": "vdW-DF3-opt2", "program": "VASP 6.6.1", "in_general": "The crystal is relaxed with density functional theory in VASP, a plane-wave PAW code, using vdW-DF3-opt2, a nonlocal van der Waals functional, with spin. DFT starts from a learned potential's guess (PET-MAD or PET-OMat) where that lies near the starting structure, and from the starting structure too where the guess goes far. A few collinear magnetic orders are tried wherever a moment survives, and the relaxation keeps the starting symmetry unless such an order lowers it. All this is at 0 K, for perfectly ordered crystals, without zero-point energy, spin–orbit coupling or a Hubbard U. VASP gives the energies, forces and stresses, and our own optimiser moves the atoms and the cell, with the stress corrected for the finite cutoff."}, "values": {"volume_Å3_per_atom": 21.43, "density_g_per_cm3": 3.59, "formation_energy_eV_per_atom": -0.079, "band_gap_eV": 0.0, "magnetic_order": "none"}, "structure": {"cell": {"a": 6.254, "c": 5.062}, "sites": [["Mg", "6h", 0.8321, 0.6642, 0.25], ["Cd", "2c", "1/3", "2/3", 0.25]], "relaxed_in": "vdW-DF3-opt2", "starting_structure": "a calculated one from the Materials Project", "before_relaxation": {"space_group": "P6_3/mmc", "cell": {"a": 6.3, "c": 4.947}, "sites": [["Mg", "6h", 0.8325, 0.665, 0.25], ["Cd", "2c", "1/3", "2/3", 0.25]]}}, "notes_on_the_results": {"notes": ["Relaxed Mg₃Cd: space group P6_3/mmc, 8 atoms in the primitive cell, 21.43 Å³ per atom, 3.59 g/cm³", "Neighbours: Mg has 4 Cd (2 at 3.10 and 2 at 3.13 Å) and 8 Mg (2 at 3.10, 4 at 3.12 and 2 at 3.15 Å) [anticuboctahedron]. Cd has 12 Mg (6 at 3.10 and 6 at 3.13 Å) [anticuboctahedron].", "Formation energy: −0.079 eV per atom, from hcp Mg (space group P6_3/mmc) and hcp Cd (space group P6_3/mmc).", "Magnetism: no moments survive from a start with parallel spins.", "Band gap (vdW-DF3-opt2): none, so it is a metal. The density of states at the Fermi level, averaged over about 0.1 eV, is 0.33 per eV per atom."]}, "run_times": {"this_calculation": ["VASP, vdW-DF3-opt2 single point, 2 runs (8 atoms): 35 s (36 k-points, spin-polarised, light settings) and 63 s (392 k-points) on 16 vCPUs (AMD EPYC).", "The learned potential PET-OMat, finite-difference Hessian to precondition DFT's relaxation, 2 runs (8 atoms): 9 to 10 s each on 4 vCPUs (AMD EPYC).", "VASP, vdW-DF3-opt2 relaxation, 2 runs (8 atoms, 4 steps): 2.1 min (150 k-points) and 2.8 min (392 k-points) on 16 vCPUs (AMD EPYC).", "VASP, vdW-DF3-opt2 single point with band energies (8 atoms, 392 k-points, bands at 92 k-points): 2.0 min on 16 vCPUs (AMD EPYC).", "Together these used 2.3 vCPU-hours."]}}